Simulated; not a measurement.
{"formula": "Pd3Sn", "space_group": "Pm-3m", "property": "electron–phonon coupling and superconductivity", "method": {"name": "An attempt at harmonic phonons and their coupling to the electrons by linear response in r²SCAN, without spin–orbit coupling, and then at the isotropic Eliashberg equations, with an assumed μ* of 0.13, the conventional value (arXiv:cond-mat/9604124), which we take at the phonons' root mean square energy", "program": "dft"}, "notes": ["The DFT code relaxed the crystal again in r²SCAN, where its volume is the same. Linear response gave its harmonic phonons and their coupling to the electrons, on a mesh that stands for a supercell 12 Å wide. The electrons' smearing of 0.4 eV, with which the phonons were calculated, can hide a weak charge-density wave. For the sums over the Fermi surface, the phonons and their coupling were interpolated onto a much denser mesh."], "caution": "Some of these results are doubtful; see the notes after them.", "values": {"electron_phonon_coupling_lambda": null, "superconducting_temperature_K": null}, "structure": {"cell": {"a": 4.002}, "sites": [["Pd", "3c", 0, 0.5, 0.5], ["Sn", "1a", 0, 0, 0]], "relaxed_in": "r²SCAN", "starting_structure": "a measured one from the Crystallography Open Database"}, "ground_state": {"method": "r²SCAN", "program": "dft", "energy_above_hull_meV_per_atom": 0, "magnetic_order": "none"}, "notes_on_the_results": {"notes": ["No value is given. Its Fermi surface has features that are too fine for the mesh. There were 4 runs, in which the phonons' mesh, the k-points and the Fermi surface's mesh stood for supercells of the following widths. At 12, 36 and 96 Å, the Fermi surface wasn't well resolved, and λ was 0.13. At 12, 36 and 128 Å, the same happened. At 12, 36 and 168 Å, the same happened. At 12, 36 and 224 Å, the same happened. No larger mesh was tried, by our limits on a calculation's memory and time.", "The run's numbers follow all the same. They may be far off.", "Coupling: λ = 0.13, with 0.21 states per eV per atom at r²SCAN's Fermi level. The phonons that couple have a logarithmic mean of 11.4 meV and a root mean square of 13.7 meV, so λ⟨ω²⟩ = 24 meV². That product goes inversely as the mass of the atoms that move, so it weighs light atoms most, and compares the strength of scattering only between crystals of like masses. The highest phonon is 25.9 meV.", "Phonons under 12.0 meV give half of λ. By wavevector, the 19% of the zone that couples most strongly gives half. The three lowest of the 12 branches give 42%. By the atoms that move, Pd gives 0.09 and Sn gives 0.04.", "Transition: the isotropic Eliashberg equations give none down to 0.1 K with an assumed repulsion of μ* = 0.13, or even 0.10.", "The coupling makes the electrons 1 + λ = 1.13 times as heavy, and with that their heat capacity over the temperature is γ = 2.28 mJ/(mol K²) per formula unit. The bands alone give a plasma energy of E = 2.2 eV and a Fermi speed of v = 0.37 × 10⁶ m/s, in the mean over directions. With no isotropic transition, no gap, penetration depth or coherence length is given.", "With an eighth of the points on the mesh for the Fermi surface, λ comes out within 1%. The density of states on the mesh for the Fermi surface is 25% below the converged one, so λ is probably about as much too low. The figure that is given for the states at the Fermi level is the converged one, and not the mesh's. These numbers are from the run at 12, 36 and 224 Å. The phonons were calculated directly at none of the wavevectors that would double the primitive cell, so an instability there could be missed.", "The remaining notes are on the crystal's structure and ground state.", "Learned potentials relaxed some other structures of this formula and put them higher, and DFT didn't calculate them, so one may still be lower.", "Spin–orbit coupling takes the ground state's density of states at the Fermi level from 0.21 to 0.16 per eV per atom."], "on_the_method": {"known_error": "In our tests on 39 superconductors it gave 0.3 to 5.5 times the measured transition temperature, and typically 1.3 times, on 20 its λ was typically 1.5 times the value inferred from experiment, and a few metals that hardly superconduct, or don't, got transitions of up to 12 K. Those runs had passed the checks that this one failed."}}, "run_times": {"this_property": ["r²SCAN single point (4 atoms, 128 k-points): 2 s on 4 vCPUs (AMD EPYC 9R45).", "r²SCAN relaxation, 2 runs (4 atoms): 4 s (9×9×9 k-mesh, 4 steps) and 7 s (3,456 k-points, 2 steps) on 4 vCPUs (Intel Xeon 6975P-C).", "r²SCAN DFPT electron–phonon coupling with its ground state, Boltzmann resistivity and Eliashberg equations, 2 runs (4 atoms, 9×9×9 k-mesh, 3×3×3 q-mesh): 3.2 min (24×24×24 fine k- and q-mesh) and 10 min (32×32×32 fine k- and q-mesh) on 16 vCPUs.", "r²SCAN DFPT electron–phonon coupling with its ground state, Boltzmann resistivity and Eliashberg equations, 2 runs (4 atoms, 9×9×9 k-mesh, 3×3×3 q-mesh): 7.2 min (42×42×42 fine k- and q-mesh) and 7.8 min (56×56×56 fine k- and q-mesh) on 60 vCPUs (Intel Xeon).", "Together these used 18 vCPU-hours."]}}